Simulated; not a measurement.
{"formula": "C7H9Cl4Hg2NO", "space_group": "P-1", "property": "band gap", "method": {"name": "HSE06, without phonons or spin–orbit coupling, but for the values that name the coupling", "program": "dft", "known_error": "In our tests on crystals other than halides to which it gave 4 to 6 eV, HSE06 missed 14 measured band gaps by 0.4 eV on average, nearly always too narrow, and 28 edges of absorption by as much, either way."}, "notes": ["The change that spin–orbit coupling makes to the gap is from HSE06 made self-consistent with it.", "Coordinates of k are in the reciprocal axes of the conventional cell."], "values": {"band_gap_eV": 4.13, "gap_type": "indirect", "valence_top_at": "zone-boundary point k = (0, 0.5, 0.5)", "conduction_bottom_at": "Γ", "least_direct_gap_eV": 4.2, "least_direct_gap_at": "Γ", "band_gap_with_spin_orbit_eV": 4.12, "least_direct_gap_with_spin_orbit_eV": 4.2}, "structure": {"cell": {"a": 7.367, "b": 9.484, "c": 9.542, "alpha": 77.06, "beta": 78.83, "gamma": 87.79}, "sites": [["N", "2i", 0.2197, 0.1885, 0.0246], ["H", "2i", 0.0562, -0.0098, 0.3533], ["H", "2i", 0.0622, 0.1815, 0.2965], ["H", "2i", 0.1721, 0.8368, 0.1847], ["H", "2i", 0.2529, 0.8167, 0.9243], ["H", "2i", 0.2873, 0.2806, 0.8039], ["H", "2i", 0.3044, 0.0455, 0.7283], ["H", "2i", 0.279, 0.0979, 0.4628], ["H", "2i", 0.3885, 0.9812, 0.35], ["H", "2i", 0.5165, 0.7516, 0.6744], ["Hg", "2i", 0.2312, 0.5158, 0.5508], ["Hg", "2i", 0.2564, 0.3931, 0.0773], ["C", "2i", 0.1411, 0.0826, 0.2877], ["C", "2i", 0.1855, 0.0679, 0.1322], ["C", "2i", 0.1982, 0.9327, 0.0971], ["C", "2i", 0.2423, 0.9218, 0.9521], ["C", "2i", 0.2617, 0.1793, 0.8836], ["C", "2i", 0.2723, 0.0479, 0.8433], ["C", "2i", 0.3167, 0.0844, 0.3501], ["O", "2i", 0.4331, 0.2001, 0.2617], ["Cl", "2i", 0.0487, 0.307, 0.5583], ["Cl", "2i", 0.1394, 0.5649, 0.8192], ["Cl", "2i", 0.3667, 0.5805, 0.1622], ["Cl", "2i", 0.465, 0.7026, 0.4661]], "relaxed_in": "r²SCAN+rVV10", "starting_structure": "a measured one from the Crystallography Open Database"}, "ground_state": {"method": "r²SCAN+rVV10", "program": "dft", "energy_above_hull_meV_per_atom": 179, "band_gap_eV": 3.28, "band_gap_with_spin_orbit_eV": 3.26, "magnetic_order": "none"}, "run_times": {"this_property": ["HSE06 single point with band energies (48 atoms, 12 k-points, bands at 8 k-points): 34 s on 32 vCPUs (AMD EPYC).", "HSE06 single point with band energies (48 atoms, 8 k-points, bands at 2 k-points): 26 s on 16 vCPUs (AMD EPYC).", "HSE06+SOC single point with band energies (48 atoms, 8 k-points, bands at 2 k-points): 2.1 min on 32 vCPUs (AMD EPYC).", "Together these used 92 vCPU-minutes."]}}